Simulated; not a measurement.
{"formula": "NbIr2Pt", "space_group": "P4/mmm", "property": "optical response and colour of a metal", "method": {"name": "r²SCAN", "program": "dft", "known_error": "In our tests on 21 metals, its reflectance near 633 nm missed the measured one by 4 percentage points in the median, but by 19 to 28 in copper, TiN and AuAl₂, and in an earlier test by 38 in VN."}, "notes": ["The spectrum is that of independent particles, without local fields or spin–orbit coupling. The free electrons' damping isn't calculated, but taken as 0.1 eV. The transitions between bands are smeared by 0.1 eV, and their lifetimes, which would smooth peaks and dips, are left out.", "A reflectance is a flat surface's at normal incidence, and the colour is that of its mirror reflection in daylight. They and ε are means over polarisations. The film is free-standing and has that mean ε, and the sunlight is AM1.5G. The sphere is far smaller than the wavelength, and a value for a range is a mean over photon energy.", "The lowest plasmon is taken as the first energy at which ε₁ rises through zero with an ε₂ under 2, or under 5 if that zero is sharp. The strongest peak of energy loss can lie far higher. Over 8 eV ε₁ often grazes zero, so the plasmon can be many eV wide, and another zero could have counted. Its energy hasn't been tested against measurement."], "values": {"unscreened_plasma_energy_of_free_electrons_eV": 5.06, "least_unscreened_plasma_energy_over_polarisations_eV": 4.98, "polarisation_of_plasmon_and_onset": "none, as they are those of the mean ε", "lowest_plasmon_eV": 13.33, "interband_onset_eV": null, "reflectance_percent": {"450 nm": 65, "550 nm": 63, "633 nm": 62, "650 nm": 62}, "permittivity_at_633_nm": {"ε1": 18, "ε2": 43}, "interband_ε2": {"0.5 eV": 21, "0.75 eV": 28, "1 eV": 38, "1.25 eV": 31, "1.5 eV": 30, "2 eV": 42, "3 eV": 36, "5 eV": 11}, "colour_CIELAB": {"L*": 83, "a*": 0, "b*": -2, "C*": 2}, "sunlight_absorbed_by_an_opaque_piece_percent": 39, "daylight_through_a_10_nm_film_percent": 8, "width_of_hyperbolic_range_eV": 0.0, "absorption_of_a_small_sphere_in_water_um2_per_um3": {"400 to 700 nm": 6.0, "700 to 1350 nm": 2.9}, "mean_interband_ε2_from_800_to_2500_nm": 30}, "structure": {"cell": {"a": 3.957, "c": 3.85}, "sites": [["Nb", "1a", 0, 0, 0], ["Ir", "2e", 0, 0.5, 0.5], ["Pt", "1c", 0.5, 0.5, 0]], "relaxed_in": "r²SCAN", "starting_structure": "a calculated one from the Alexandria database"}, "ground_state": {"method": "r²SCAN", "program": "dft", "energy_above_hull_meV_per_atom": 69, "magnetic_order": "none"}, "notes_on_the_results": {"notes": ["The free electrons' plasma energy is 5.06 eV (5.1 across c and 5.0 along c). The mean ε₁ first rises through zero at 0.68 eV, but with an ε₂ of 32 that is too damped to count as a plasmon. The lowest zero that is sharp, or has little loss, is the plasmon at 13.33 eV.", "Up to 8 eV, the mean ε₂ of the transitions between bands has local peaks of 38 at 1.0 eV and 45 at 2.3 eV. It is already over 1 at 0.3 eV, the lowest energy that is looked at, so no onset is given. A clear window, in which it stays under 1 just above the plasmon, is looked for only where the plasmon lies under 5 eV.", "The absorption of a small sphere of it in water has no strong, clear peak between 0.5 and 5 eV, but rises to 38 μm² per μm³ by 5 eV. The sphere's plasmon needs ε₁ near −3.5 and a small ε₂.", "From 2.49 eV to 2.82 eV, ε₁ is negative for one polarisation and positive for another. But to count as hyperbolic it has to be larger in size than ε₂ in both, and no such range is 0.05 eV wide. Within that stretch it comes nearest at 2.63 eV, where ε is 6.2 + 37i across c and −7.7 + 47i along c."]}, "run_times": {"this_property": ["r²SCAN single point with independent-particle optics (4 atoms, 972 k-points, 74 bands, k·p interpolation between the k-points): 26 s on 4 vCPUs (AMD EPYC)."]}}